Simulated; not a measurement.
{"formula": "Co2MnSn", "space_group": "Fm-3m", "property": "vacancy", "of": {"defect": "Sn vacancy", "ends_as": "Co on Sn's site beside a vacancy of Co", "charge": 0}, "method": {"name": "r²SCAN supercell, relaxed in a fixed cell", "program": "dft", "known_error": "In 25 pure metals the vacancy's energy was 0.3 eV from the measured one on average and up to 1.1 eV off; no alloy or metallic compound was checked, and of magnetic compounds only two oxides, whose O vacancies were 0.3 and 0.9 eV too high."}, "notes": ["It is in a ferromagnetic supercell of 64 atoms that repeats every 10.3 Å.", "In the compound the chemical potential of Sn is at most its element's, and wherever it is lower, the vacancy costs less by as much.", "The values leave out spin–orbit coupling.", "The remaining notes are on the crystal's structure and ground state.", "A non-collinear magnetic order, of which none was calculated, may be lower.", "r²SCAN can give a metal moments that are too large, or that the real one lacks, and can choose the wrong order."], "values": {"formation_energy_with_its_atom_put_in_its_element_eV": 1.3, "the_same_with_no_atom_moved_eV": 4.76, "element_as": "grey Sn (space group Fd-3m)", "change_of_net_moment_muB": 4.4}, "structure": {"cell": {"a": 5.951}, "sites": [["Co", "8c", 0.25, 0.25, 0.25], ["Mn", "4a", 0, 0, 0], ["Sn", "4b", 0.5, 0.5, 0.5]], "relaxed_in": "r²SCAN", "starting_structure": "a measured one from the Crystallography Open Database"}, "ground_state": {"method": "r²SCAN", "program": "dft", "energy_above_hull_meV_per_atom": 0, "magnetic_order": "ferromagnetic"}, "notes_on_the_results": {"notes": ["Relaxing moves the nearest atoms: 8 Co by 0.12 to 2.55 Å inwards; 6 Mn by 0.01 Å inwards on average. One Co atom moves into the empty site and leaves its own, so the defect is an antisite beside a vacancy of Co. The distances that shorten by 0.4 Å or more, to under 3.6 Å, are 3 Co–Co from 2.98 to 2.43 Å, 1 Co–Co from 5.15 to 2.45 Å, 3 Co–Co from 4.21 to 2.46 Å and 3 Co–Mn from 4.93 to 2.99 Å.", "A learned potential (PET-OMat) gave DFT its first guess. It also pushed the atoms around this vacancy to look for other minima, and the lowest that it reached in that way led DFT to the form that counts. Such a search can miss a still lower one. Also relaxed: the same site from the undistorted crystal, 2.51 eV higher (its largest move is Co's 0.25 Å)."]}, "run_times": {"this_property": ["The learned potential PET-OMat, relaxations of a supercell with a vacancy (63 atoms, 1 defect position): 38 s on 16 vCPUs (AMD EPYC).", "r²SCAN relaxation in a fixed cell, 3 runs (3×3×3 k-mesh, spin-polarised): from 7.2 min (63 atoms, 5 steps) to 20 min (63 atoms, 4 steps) on 16 vCPUs (AMD EPYC), summing to 44 min.", "r²SCAN single point, 2 runs (4 atoms, spin-polarised): 11 s (432 k-points) and 44 s (3,456 k-points) on 4 vCPUs (Intel Xeon).", "r²SCAN single point, 2 runs (63 atoms, spin-polarised): 10 min (3×3×3 k-mesh) and 87 min (6×6×6 k-mesh) on 16 vCPUs (Intel Xeon).", "Together these used 38 vCPU-hours.", "Its runs, timed or not, include those on the perfect crystal, but not any shared ones behind its element's energy."]}}